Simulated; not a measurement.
{"formula": "BiBO3", "space_group": "R-3c", "property": "electric field gradients and quadrupole couplings", "method": {"name": "r²SCAN", "program": "dft", "known_error": "In our tests on 74 crystals, 83 quadrupole couplings of various elements lay typically 10% from the measured ones, and within 25% four times in five, though small ones can be far off."}, "notes": ["The gradients are for atoms at rest. Vzz is the tensor's principal value of largest size. A coupling is the size of eQVzz/h, for the isotope's tabulated quadrupole moment Q (Stone, IAEA, INDC(NDS)-0833, 2021, and for Bi arXiv:2503.19488). The gradients are calculated with harder PAW data than usual, which can change the gradients at elements other than Bi by about a tenth.", "Spin–orbit coupling is left out, which can move the gradients at and beside Bi. In our tests it moved some heavy elements' by next to nothing, and Bi's in Bi₂Se₃ by over half.", "The remaining notes are on the crystal's structure and ground state.", "With spin–orbit coupling a gap in r²SCAN is usually too narrow, so it needn't be nearer the real one than the gap without."], "caution": "The crystal's structure or ground state is in some doubt; see the notes after the results.", "structure": {"cell": {"a": 5.116, "c": 17.255}, "sites": [["Bi", "6b", 0, 0, 0], ["B", "6a", 0, 0, 0.25], ["O", "18e", 0.2696, 0, 0.25]], "relaxed_in": "r²SCAN", "starting_structure": "a calculated one from the Open Quantum Materials Database"}, "values": {"sites": {"Bi": {"Vzz_1e21_V_per_m2": -3.85, "asymmetry": 0.0, "Vzz_axis": "along c", "isotope": "209Bi", "quadrupole_coupling_size_MHz": 39.3, "highest_NQR_line_MHz": 6.55}, "B": {"Vzz_1e21_V_per_m2": 3.06, "asymmetry": 0.0, "isotope": "11B", "quadrupole_coupling_size_MHz": 3.0, "highest_NQR_line_MHz": 1.5}, "O": {"Vzz_1e21_V_per_m2": -6.85, "asymmetry": 0.32, "isotope": "17O", "quadrupole_coupling_size_MHz": 4.24, "highest_NQR_line_MHz": 1.25}}}, "ground_state": {"method": "r²SCAN", "program": "dft", "energy_above_hull_meV_per_atom": 17, "magnetic_order": "none"}, "notes_on_the_results": {"notes": ["By Löwdin's projections, Bi's p orbital along the axis of Vzz holds 0.50 electrons, and the two across it 0.47 each on average. These counts move charge from anions to cations, so they compare only between sites with like neighbours, and to about 0.03 electron. In our tests an imbalance of under 0.2 electron followed the gradient poorly.", "The remaining notes are on the crystal's structure and ground state.", "Another structure of this formula, a measured one (COD 7209481) in space group P2_1/c, lies 17 meV per atom below the crystal.", "Without spin–orbit coupling, a wide gap in r²SCAN of an oxide of Bi is typically within about 10% of the measured edge of absorption."]}, "run_times": {"this_property": ["r²SCAN single point with electric field gradients (10 atoms, 320 k-points, 800 eV cutoff): 11 s on 4 vCPUs (AMD EPYC).", "r²SCAN single point (10 atoms, 320 k-points): 9 s on 4 vCPUs (AMD EPYC).", "Together these used 80 vCPU-seconds."]}}